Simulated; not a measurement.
{"formula": "BaAg2SnGe", "space_group": "P4/nmm", "property": "orbital make-up of the electronic states", "method": {"name": "r²SCAN, with Löwdin's projections of the states", "program": "our DFT code", "known_error": "In our tests on 61 crystals, our DFT code and VASP agreed within 0.05 eV on a centre and 1 point on a share nine times in ten, but another choice of orbitals often changes a share by 10 to 60% of itself, and typically moves a centre by 0.1 eV, or by 0.3 for an early metal's d and 0.7 for a metal's p."}, "notes": ["Our DFT code projects the states on free atoms' orbitals, made orthogonal by Löwdin's method, and our own script averages over energy, so counts and shares are approximate.", "A shell's centre is the mean energy of the middle 80% of its filled states, over all its element's atoms, and its marks are the means around their 10% and 90% points. Its count includes its share of the bonds, so a formally empty shell has one too.", "Energies are from the Fermi level, and states are counted down to −12 eV, or −17 for Ba 5p, Sn 5s, Sn 5p, Ge 4s and Ge 4p. A shell may have gaps between its marks, so its centre is a mean and needn't be a level. Weight in a distant band can pull a mark far out, and the centre too.", "Densities of states are of both spins, and are converged to about 5%, except beside narrow peaks and in dips. Those at the Fermi level are averaged over about 0.1 eV, so beside a steep edge they take in its tail.", "The rest of the states lies in shells that aren't named, such as most elements' outer s, or in no orbital, as between the atoms. Most metals' empty p shells aren't projected on, so their neighbours' counts and shares take in part of that weight.", "The empty d shell of Ba is projected on for the shares, and not for the counts.", "The d shell of Ba is wide enough to take in part of the neighbours' states, so its weight at the Fermi level can be too high.", "These states are calculated without spin–orbit coupling, which would split Ba 5p and Sn 5p."], "structure": {"origin_choice": 2, "cell": {"a": 4.661, "c": 11.411}, "sites": [["Ba", "2c", 0.25, 0.25, 0.2334], ["Ag", "2a", 0.75, 0.25, 0], ["Ag", "2c", 0.25, 0.25, 0.6491], ["Sn", "2b", 0.75, 0.25, 0.5], ["Ge", "2c", 0.25, 0.25, 0.8805]], "relaxed_in": "r²SCAN", "starting_structure": "a calculated one from the Open Quantum Materials Database"}, "values": {"filled_shells": {"Ba 5p": {"electrons_per_atom": 6.0, "centre_eV": -13.5, "lower_mark_eV": -13.6, "upper_mark_eV": -13.0}, "Ag 4d": {"electrons_per_atom": 9.8, "centre_eV": -4.98, "lower_mark_eV": -5.6, "upper_mark_eV": -4.1}, "Sn 5s": {"electrons_per_atom": 1.6, "centre_eV": -7.07, "lower_mark_eV": -9.4, "upper_mark_eV": -2.3}, "Sn 5p": {"electrons_per_atom": 3.0, "centre_eV": -2.6, "lower_mark_eV": -6.8, "upper_mark_eV": -0.5}, "Ge 4s": {"electrons_per_atom": 1.7, "centre_eV": -8.3, "lower_mark_eV": -9.2, "upper_mark_eV": -3.1}, "Ge 4p": {"electrons_per_atom": 3.5, "centre_eV": -2.1, "lower_mark_eV": -5.4, "upper_mark_eV": -0.3}}, "states_at_the_fermi_level_per_eV_per_atom": 0.44, "mean_states_per_eV_per_atom_in_ranges_from_the_fermi_level": {"−1.5 to 0 eV": 0.52, "−0.3 to 0 eV": 0.5, "0 to 0.3 eV": 0.43, "0 to 1.5 eV": 0.3}, "shares_at_the_fermi_level_percent": {"Ge 4p": 36, "Sn 5p": 22, "Ba 5d": 20, "Ag 4d": 9, "Sn 5s": 4, "Ge 4s": 1, "the rest": 8}, "states_at_the_fermi_level_per_eV_per_atom_of_its_element": {"Ba 5d": 0.44, "Ag 4d": 0.096, "Sn 5s": 0.085, "Sn 5p": 0.48, "Ge 4s": 0.033, "Ge 4p": 0.8}}, "ground_state": {"method": "r²SCAN", "program": "our DFT code", "energy_above_hull_meV_per_atom": 51, "magnetic_order": "none"}, "notes_on_the_results": {"notes": ["Within 1.5 eV of the Fermi level the density of states, per eV and atom and averaged over about 0.1 eV, is highest (0.64) at −0.75 eV. It stays above half of that from −2.68 to +0.78 eV, which reaches beyond those 1.5 eV. Within 1.5 eV of the Fermi level it is lowest (0.14) at +1.05 eV."]}, "run_times": {"this_property": ["Our DFT code, r²SCAN single point with density of states, 2 runs (10 atoms, 192 k-points, 1,176-point k-mesh for the density of states): 15 to 38 s each on 16 vCPUs.", "Of these, the runs added for the analysis of the shells (methods run: r²SCAN) used 10 vCPU-minutes.", "Of these, the runs added for the analysis of the Fermi level (methods run: r²SCAN) used 4.0 vCPU-minutes.", "A calculation may also rest on runs that weren't added for it."]}}